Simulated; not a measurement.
{"material": "amorphous SiO₂/largely crystalline HfO₂ with an oxide layer of Tb, at 10.9×10¹⁴ cations/cm²", "family": "thinner and thicker dipole layers between amorphous silica and largely crystalline hafnia", "design": {"dopant": "Tb", "codopant": null, "share": 50, "cations": 12}, "added_cations_1e14_per_cm2": {"Tb": 10.88}, "method": "Learned potentials made this structure. NEP89 quenched the two films, and PET-MAD relaxed them, and then, with every mass set to 25 u, melted the middle of the stack at 5000 K, held it at 3200 K for 4.5 ps, cooled it to 1400 K in 9 ps and then to 100 K, and relaxed it. r²SCAN in our DFT code at 500 eV (PAW, Γ point, dipole correction) then relaxed it for up to 12 steps, towards 0.12 eV/Å. Atoms tagged 0 stayed where the potentials put them, and those tagged 2 moved as one body. The undoped stacks' and crystalline oxides' values were calculated beforehand in our DFT code, with the same PAW files. A threshold shift is the vacuum step of a blank, which is the same stack with a layer of HfO₂, less this stack's. The learned potential is poor for open 4f shells, so it melted Y in place of Tb, and only the DFT relaxation tells the two apart. There Tb is trivalent, with its 4f electrons held in the core, so their levels are left out of the gap. The blank's layer has as many cations as this one. What HSE06 adds to the blank is taken from a blank with eight. No cell was tested for whether bonds still join the silica to the hafnia.", "check_against_measurements": "At this dose the method failed its check. With La, Al and Y, mean shifts from the blank were 0.37 V off, where predicting no shift gives 0.29, though the three came out in the measured order. From the stack with no layer, which wasn't the check's zero, they were 0.20 V off. The measured values were interpolated or scaled from other doses, and the other elements and quantities are unchecked at this one. No measured shift was compared for Tb.", "limits": "There is no silicon channel, gate metal or fixed charge, and the layer was put at the interface by hand. The potentials have no explicit long-range electrostatics. PET-MAD's energies favour large dipoles more than r²SCAN's do, so it probably exaggerates differences between layers. The slab's free faces can set its gap. The melt's height is fixed by an assumed volume for each oxide, which the added thickness mostly repeats.", "note": "This is one small glass. Its step scatters from glass to glass by 0.6 to 1.2 V, depending on the layer, so only the mean of many is a prediction. A state's shares are as our DFT code divides it among the atoms, and another division would give other shares.", "caution": "Some of these results are doubtful; see the notes after them.", "zero_of_the_shifts": "The blank only adds HfO₂ to HfO₂, which should shift nothing, yet its vacuum step lies 0.41 ± 0.05 V from that of the stack with no layer, for an unknown cause. So the zero of these shifts is unsure by about that much, and those from the blank were mostly more negative than the measured ones.", "threshold_shift_of_all_cells_V": {"mean": -0.633, "standard_error": 0.089, "cells": 128, "mean_from_the_stack_with_no_layer": -0.223}, "r2SCAN": {"vacuum_step_hafnia_less_silica_eV": -1.551, "slab_gap_eV": 4.027, "highest_filled_state_shares": {"Si": 0.03, "O": 0.95, "Hf": 0.0, "Tb": 0.02}, "lowest_empty_state_shares": {"Si": 0.0, "O": 0.4, "Hf": 0.6, "Tb": 0.0}, "threshold_shift_V": 0.505, "largest_force_left_eV_per_angstrom": 0.127, "dopants": {"Tb": {"effective_coordination_number": 5.45, "oxygen_bond_angstrom": 2.294, "share_of_its_oxygens_on_Si": 0.62, "share_of_its_oxygens_on_Hf": 0.38}}, "Si_O_Si_bridges": 37, "oxygens_on_one_Si": 22, "O_O_bonds": 0}, "structure_from_the_learned_potentials": {"cell_angstrom": [10.5, 10.5, 31.0], "elements": "Si O O Si Si Si Si O O Si Si O Si O O O O O O Si O O Si O O O O Si O Si O Si O O O O O O Si O O O Si O Si O Si Si O Si O Si Si O O Si O O O O O O O Si O Si O O O O O O O O O Hf Hf Hf O O O Hf O Hf O Hf O Hf Hf Hf O O O Hf O O Hf Hf O O Hf Hf O O O Hf O O Hf O O Hf O O O O O Hf Hf O O Hf O O Hf O O Hf Hf O O O O O O O O O O O Hf O O O O Tb O O O O Tb O Tb O Tb O O Tb O Tb O Tb Tb O O O O Tb O Tb Tb Tb O O", "tags": "000110000011010101110110011001011111011101001111100011011110010010101010121212222212222122112112112121211122111211212122112212222111211211211122111111111111111111111111111111", "positions_angstrom": [[0.76, 0.581, 6.172], [4.452, 4.374, 8.338], [8.65, 3.185, 7.061], [2.734, 2.277, 15.04], [6.721, 4.748, 12.212], [4.683, 7.5, 6.871], [5.706, 1.906, 6.264], [0.191, 9.733, 6.878], [2.17, 0.05, 5.519], [8.631, 1.666, 6.472], [4.508, 4.642, 9.973], [1.574, 7.445, 9.595], [9.533, 9.768, 8.021], [4.146, 3.002, 15.539], [4.379, 6.017, 6.258], [1.478, 5.183, 17.767], [1.183, 1.844, 7.097], [8.954, 2.912, 15.122], [7.567, 3.435, 12.778], [8.219, 0.261, 13.148], [5.341, 3.475, 5.999], [5.611, 10.19, 9.658], [8.957, 3.088, 13.464], [3.704, 10.429, 7.774], [3.813, 7.754, 8.227], [3.752, 6.044, 10.185], [8.025, 5.66, 11.786], [9.352, 4.511, 7.664], [2.787, 3.875, 6.361], [0.6, 6.106, 16.713], [4.206, 8.718, 5.881], [4.814, 7.908, 15.238], [10.312, 9.615, 9.468], [7.61, 0.62, 14.717], [9.947, 0.419, 16.013], [0.494, 5.726, 15.117], [7.197, 1.58, 5.721], [7.337, 8.186, 11.713], [2.597, 2.522, 10.167], [5.823, 5.173, 13.454], [8.646, 0.603, 7.714], [3.541, 3.654, 10.834], [1.56, 3.396, 7.308], [2.054, 3.38, 8.853], [3.232, 7.503, 9.716], [5.919, 4.534, 10.781], [0.998, 4.776, 13.931], [8.702, 1.36, 15.676], [3.638, 8.384, 11.011], [7.62, 7.162, 8.02], [9.89, 1.242, 5.478], [4.726, 0.668, 8.804], [8.085, 7.049, 10.943], [1.282, 2.358, 11.084], [8.622, 8.436, 8.017], [0.392, 8.344, 10.33], [7.261, 6.819, 9.542], [3.581, 1.321, 9.814], [2.3, 1.532, 16.468], [9.582, 4.357, 9.26], [0.354, 4.46, 7.029], [9.717, 7.229, 10.646], [4.675, 0.869, 5.544], [4.265, 4.461, 6.713], [1.101, 8.902, 11.658], [3.661, 10.243, 6.149], [1.621, 5.633, 12.71], [8.454, 5.859, 7.436], [1.783, 3.582, 14.646], [5.608, 1.663, 7.881], [9.336, 1.596, 12.956], [6.298, 7.531, 7.133], [2.182, 5.205, 21.463], [6.46, 1.688, 25.519], [7.304, 10.457, 19.668], [5.022, 1.687, 23.994], [9.051, 0.01, 18.182], [10.278, 5.182, 23.989], [6.134, 10.436, 23.707], [8.905, 5.181, 25.458], [3.608, 6.942, 23.514], [10.272, 1.687, 23.991], [0.034, 9.197, 18.082], [5.02, 8.688, 23.999], [3.606, 10.44, 23.511], [7.608, 10.436, 25.092], [8.867, 3.427, 23.506], [3.416, 6.939, 21.37], [7.61, 6.935, 25.092], [7.611, 3.432, 25.09], [4.745, 10.32, 19.98], [1.874, 0.024, 19.788], [3.649, 8.692, 25.471], [0.808, 5.271, 20.004], [7.405, 1.722, 21.591], [8.86, 6.937, 23.507], [3.284, 10.473, 21.396], [8.463, 0.002, 21.51], [1.208, 8.687, 25.519], [10.005, 5.227, 21.855], [2.358, 6.937, 25.096], [8.535, 3.528, 21.364], [6.143, 3.435, 23.698], [9.967, 1.814, 21.773], [2.538, 1.237, 13.854], [3.336, 3.444, 21.422], [0.894, 3.435, 23.698], [6.466, 5.183, 25.519], [0.697, 1.696, 20.128], [7.273, 7.209, 19.465], [4.361, 4.995, 17.72], [2.359, 3.435, 25.093], [4.61, 3.302, 19.859], [9.848, 10.399, 20.104], [0.887, 6.937, 23.706], [4.79, 8.571, 21.874], [0.885, 10.438, 23.705], [8.645, 6.91, 21.363], [2.355, 10.438, 25.095], [8.901, 8.687, 25.462], [7.295, 3.22, 19.568], [6.006, 8.708, 20.234], [3.65, 1.687, 25.468], [3.616, 3.433, 23.51], [5.912, 1.644, 20.045], [6.135, 6.938, 23.708], [1.214, 5.184, 25.519], [10.272, 8.688, 23.991], [5.026, 5.184, 23.995], [2.241, 8.699, 21.563], [5.222, 1.554, 18.032], [10.022, 8.632, 21.85], [8.857, 10.438, 23.505], [4.678, 5.234, 21.765], [4.742, 1.672, 21.814], [6.461, 8.686, 25.522], [6.928, 0.415, 12.286], [1.612, 9.173, 14.296], [1.208, 1.69, 25.52], [2.042, 7.052, 19.673], [0.709, 8.711, 20.132], [7.458, 8.686, 21.634], [3.654, 5.186, 25.464], [8.9, 1.682, 25.464], [4.396, 9.01, 16.418], [8.7, 3.642, 17.872], [1.4, 7.522, 16.74], [9.825, 3.858, 19.783], [10.178, 4.104, 13.078], [4.658, 8.506, 13.736], [5.949, 5.149, 19.552], [7.012, 5.022, 17.378], [3.263, 6.833, 17.764], [10.032, 6.933, 19.889], [5.629, 9.365, 11.62], [9.572, 5.887, 17.213], [2.211, 1.711, 21.661], [5.955, 0.199, 16.588], [1.95, 3.316, 19.69], [0.81, 0.198, 12.859], [3.777, 6.629, 15.389], [3.483, 2.976, 17.868], [0.435, 4.488, 10.817], [7.466, 5.244, 21.314], [9.358, 9.679, 13.182], [6.224, 7.209, 15.707], [7.865, 1.604, 17.049], [1.395, 9.823, 16.304], [7.561, 9.381, 17.244], [5.374, 4.982, 15.603], [2.585, 7.748, 13.034], [7.794, 7.148, 17.297], [4.65, 7.177, 19.658], [10.109, 1.76, 18.384]]}, "structure_after_r2SCAN": {"cell_angstrom": [10.5, 10.5, 31.0], "elements": "Si O O Si Si Si Si O O Si Si O Si O O O O O O Si O O Si O O O O Si O Si O Si O O O O O O Si O O O Si O Si O Si Si O Si O Si Si O O Si O O O O O O O Si O Si O O O O O O O O O Hf Hf Hf O O O Hf O Hf O Hf O Hf Hf Hf O O O Hf O O Hf Hf O O Hf Hf O O O Hf O O Hf O O Hf O O O O O Hf Hf O O Hf O O Hf O O Hf Hf O O O O O O O O O O O Hf O O O O Tb O O O O Tb O Tb O Tb O O Tb O Tb O Tb Tb O O O O Tb O Tb Tb Tb O O", "tags": "000110000011010101110110011001011111011101001111100011011110010010101010121212222212222122112112112121211122111211212122112212222111211211211122111111111111111111111111111111", "positions_angstrom": [[0.76, 0.581, 6.172], [4.452, 4.374, 8.338], [8.65, 3.185, 7.061], [2.554, 2.717, 14.726], [6.465, 5.174, 12.144], [4.683, 7.5, 6.871], [5.706, 1.906, 6.264], [0.191, 9.733, 6.878], [2.17, 0.05, 5.519], [8.631, 1.666, 6.472], [4.323, 4.728, 9.926], [1.456, 7.654, 9.479], [9.533, 9.768, 8.021], [3.945, 3.461, 15.249], [4.379, 6.017, 6.258], [1.135, 5.734, 17.433], [1.183, 1.844, 7.097], [8.85, 3.393, 14.804], [7.236, 3.857, 12.779], [8.033, 0.787, 12.774], [5.341, 3.475, 5.999], [5.605, 10.111, 9.539], [8.762, 3.57, 13.148], [3.704, 10.429, 7.774], [3.813, 7.754, 8.227], [3.203, 5.912, 9.975], [7.834, 6.001, 11.856], [9.352, 4.511, 7.664], [2.787, 3.875, 6.361], [0.285, 6.631, 16.349], [4.206, 8.718, 5.881], [4.559, 8.485, 15.087], [10.238, 9.777, 9.481], [7.351, 1.204, 14.3], [9.552, 0.899, 15.759], [0.346, 6.247, 14.755], [7.197, 1.58, 5.721], [7.396, 8.535, 11.615], [2.606, 2.493, 10.165], [5.483, 5.734, 13.247], [8.646, 0.603, 7.714], [3.534, 3.636, 10.835], [1.56, 3.396, 7.308], [2.054, 3.38, 8.853], [3.092, 7.514, 9.654], [5.717, 4.934, 10.7], [0.814, 5.177, 13.656], [8.387, 1.897, 15.328], [3.616, 8.274, 10.97], [7.62, 7.162, 8.02], [9.89, 1.242, 5.478], [4.726, 0.668, 8.804], [8.053, 7.297, 10.923], [1.244, 2.377, 11.002], [8.622, 8.436, 8.017], [0.331, 8.509, 10.31], [7.251, 6.918, 9.549], [3.595, 1.292, 9.844], [2.074, 1.971, 16.138], [9.582, 4.357, 9.26], [0.354, 4.46, 7.029], [9.689, 7.385, 10.652], [4.675, 0.869, 5.544], [4.265, 4.461, 6.713], [1.06, 9.15, 11.578], [3.661, 10.243, 6.149], [1.582, 5.936, 12.465], [8.454, 5.859, 7.436], [1.523, 3.996, 14.463], [5.608, 1.663, 7.881], [9.104, 2.124, 12.523], [6.298, 7.531, 7.133], [1.755, 5.821, 21.095], [6.002, 2.325, 25.132], [6.888, 11.097, 19.319], [4.564, 2.324, 23.606], [8.59, 0.611, 17.832], [9.82, 5.819, 23.602], [5.676, 11.073, 23.319], [8.447, 5.818, 25.07], [3.15, 7.579, 23.126], [9.814, 2.323, 23.603], [-0.573, 9.65, 17.754], [4.562, 9.325, 23.612], [3.148, 11.077, 23.123], [7.149, 11.072, 24.704], [8.408, 4.064, 23.118], [2.988, 7.56, 20.995], [7.152, 7.571, 24.704], [7.153, 4.068, 24.702], [4.324, 10.962, 19.606], [1.445, 0.608, 19.347], [3.191, 9.329, 25.084], [0.398, 5.876, 19.635], [6.969, 2.349, 21.252], [8.402, 7.574, 23.119], [2.848, 11.077, 21.0], [8.03, 0.633, 21.132], [0.75, 9.324, 25.131], [9.574, 5.85, 21.469], [1.899, 7.574, 24.708], [8.121, 4.141, 20.978], [5.685, 4.072, 23.31], [9.532, 2.443, 21.391], [2.445, 1.724, 13.508], [2.908, 4.057, 21.042], [0.436, 4.071, 23.311], [6.008, 5.82, 25.132], [0.272, 2.301, 19.749], [6.884, 7.855, 19.134], [3.981, 5.591, 17.38], [1.901, 4.071, 24.705], [4.207, 3.926, 19.502], [9.44, 11.031, 19.744], [0.428, 7.573, 23.318], [4.339, 9.221, 21.485], [0.426, 11.074, 23.317], [8.195, 7.534, 20.976], [1.897, 11.075, 24.708], [8.443, 9.323, 25.074], [6.916, 3.811, 19.2], [5.579, 9.349, 19.855], [3.192, 2.324, 25.08], [3.158, 4.07, 23.122], [5.499, 2.279, 19.693], [5.677, 7.574, 23.32], [0.756, 5.821, 25.131], [9.813, 9.324, 23.604], [4.568, 5.821, 23.607], [1.789, 9.324, 21.187], [4.861, 2.196, 17.695], [9.567, 9.24, 21.455], [8.399, 11.074, 23.117], [4.239, 5.862, 21.395], [4.295, 2.304, 21.443], [6.003, 9.323, 25.134], [6.756, 0.794, 11.879], [1.426, 9.71, 14.129], [0.75, 2.327, 25.132], [1.618, 7.664, 19.316], [0.253, 9.302, 19.76], [7.006, 9.326, 21.271], [3.196, 5.822, 25.076], [8.442, 2.318, 25.077], [4.064, 9.496, 16.303], [8.36, 4.226, 17.477], [1.009, 8.079, 16.434], [9.447, 4.434, 19.409], [10.034, 4.53, 12.754], [4.459, 9.153, 13.626], [5.57, 5.763, 19.176], [6.683, 5.66, 17.11], [2.919, 7.467, 17.433], [9.587, 7.512, 19.493], [5.563, 9.529, 11.561], [9.242, 6.386, 16.752], [1.77, 2.301, 21.268], [5.485, 0.882, 16.169], [1.548, 3.92, 19.335], [0.677, 0.615, 12.547], [3.488, 7.215, 15.083], [3.068, 3.582, 17.533], [0.709, 4.693, 10.563], [7.048, 5.854, 20.941], [9.193, 10.228, 12.942], [5.941, 7.758, 15.511], [7.467, 2.214, 16.634], [1.015, 10.369, 16.083], [7.066, 10.039, 16.911], [5.115, 5.521, 15.39], [2.424, 8.089, 13.027], [7.571, 7.818, 17.014], [4.249, 7.798, 19.309], [9.72, 2.338, 17.988]]}, "notes_on_the_results": {"known_limit": "Where our DFT code holds a lanthanide's 4f shell in the core, it uses pslibrary's PAW files with an added f projector. That projector was set by agreement with VASP, so a repeat in VASP isn't wholly independent. "}, "run_times": ["melt and quench of 2 cells with the learned potential PET-MAD, 64 runs (174 atoms): 2,714 to 5,619 s each on 4 vCPUs (AMD EPYC, Intel Xeon).", "r²SCAN relaxation in our DFT code, 128 runs (174 atoms): 144 to 793 s each on 16 vCPUs (AMD EPYC, Intel Xeon).", "HSE06 single point in our DFT code, 4 runs (174 atoms): 538 to 1,112 s each on 16 vCPUs (AMD EPYC, Intel Xeon)."]}